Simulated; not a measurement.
{"material": "InP/Hg₀.₃₁₂₅Zn₀.₅Mg₀.₁₈₇₅S₀.₅₆₂₅Te₀.₄₃₇₅ on InP(110)", "family": "junctions between semiconductors of different families", "design": {"substrate": "InP", "face": "110", "first": "InP", "second": "Hg0.3125Zn0.5Mg0.1875S0.5625Te0.4375"}, "junction": "InP/Hg₀.₃₁₂₅Zn₀.₅Mg₀.₁₈₇₅S₀.₅₆₂₅Te₀.₄₃₇₅ on InP(110)", "substrate": "InP", "face": "110", "method": "VASP. Each layer is strained to the substrate's lattice and relaxed in r²SCAN+rVV10. Its band edges are HSE06's, plus the shift that spin–orbit coupling gives the valence edge in r²SCAN. A superlattice of the two, relaxed in r²SCAN, lines them up. An alloy's conduction edge is the centre of its lowest unfolded valley. Its valence edge comes from the centre of its cell's three top levels, split again by the standard three-band formula, with its parents' calculated splitting under this strain and the cell's own strength of spin–orbit coupling.", "check_against_measurements": {"summary": "Against 14 measured junctions between families, the barrier for holes missed by 0.38 eV on average and by up to 0.75. Ten have germanium or its tin alloy as one side, six of them from one laboratory, and all ten steps came out too large in size. Only two join a III–V to a II–VI, and both came out about 0.2 eV too small. The other two, with silicon and copper chloride, came out 0.6 eV too small, and silicon-rich layers were left out of these rules after that was seen. Ten were measured on (001), where the offset depends on the interface's make-up, and all were calculated on (110). Barriers for electrons missed by 0.34 on average, their changes were no better than predicting none, and the gaps weren't scored.", "properties": {"barrier for holes": {"bar": "missed, with values 0.38 eV off on average against a bar of 0.34, though its error in a change is 0.17 where predicting no change has 0.49", "least_change_taken_as_resolved": "0.65 eV"}}, "failed": {"barrier for electrons": "an error in a change of 0.34 eV, against a bar of 0.17 and 0.33 for predicting no change"}}, "limits": "The atoms are at rest and the interfaces abrupt. Each layer is taken as coherent and uniform, whether or not it could be grown so. This method's gaps are mostly too small, by up to about 0.3 eV in cubic III–V compounds, 0.5 in cubic II–VI ones and 0.9 in ZnO, so it can close a narrow gap that is really open. Real interfaces between families mix and dope each other, which is left out. Against the centre of the top levels in cells of 256 atoms, in r²SCAN without spin–orbit coupling, an alloy's valence edge was mostly within 0.04 eV, but up to 0.12 too low in alloys of very unlike anions, whose highest, partly localised level lay up to 0.18 above it. The small cell also mixes the valleys, so the conduction edge can lie 0.3 eV above the cell's lowest level, and is then uncertain by about 0.1.", "definition": "A barrier is the step in energy that a carrier meets in passing from the first layer into the second, as the mean of the superlattice's two interfaces. For electrons it is the second layer's conduction edge less the first's, and for holes the first layer's valence edge less the second's.", "barriers_eV": {"HSE06": {"electrons": -0.109, "holes": 0.223}, "HSE06 with spin–orbit coupling": {"electrons": -0.109, "holes": 0.11}}, "alignment_as_calculated": "of type II, with electrons in the second layer and holes in the first, whose edges lie 1.27 eV apart, though its smaller barrier is near enough to zero for the method's error to change the type", "first_layer": {"material": "InP", "cell": "four atoms", "unstrained_a_by_Vegards_law_A": 5.885, "mean_strain_in_plane_percent": 0.0, "strain_along_growth_axis_percent": -0.0, "mean_tensile_stress_in_plane_GPa": -0.0, "mean_bond_lengths_A": {"In–P": 2.548}, "band_gap_eV": {"HSE06": 1.411, "HSE06 with spin–orbit coupling": 1.384}, "HSE06_valleys_above_conduction_edge_eV": {"Γ": [0.0], "L": [0.81, 0.81, 0.81, 0.81], "X": [0.97, 0.97, 0.97], "Δ": [1.04, 1.04, 1.04]}, "r2SCAN_splitting_of_top_two_valence_bands_eV": 0.0, "structure_before_relaxing": {"cell_A": [[4.161, 0.0, 0.0], [0.0, 5.885, 0.0], [0.0, 0.0, 4.161]], "symbols": ["In", "P", "In", "P"], "positions_A": [[0.0, 0.0, 1.04], [0.0, 1.471, 3.121], [2.081, 2.942, 3.121], [2.081, 4.414, 1.04]]}, "structure_after_relaxing": {"cell_A": [[4.161, 0.0, 0.0], [0.0, 5.885, 0.0], [0.0, 0.0, 4.161]], "symbols": ["In", "P", "In", "P"], "positions_A": [[0.0, 0.0, 1.04], [0.0, 1.471, 3.121], [2.081, 2.942, 3.121], [2.081, 4.414, 1.04]]}}, "second_layer": {"material": "Hg0.3125Zn0.5Mg0.1875S0.5625Te0.4375", "cell": "one special quasirandom structure of 32 atoms", "unstrained_a_by_Vegards_law_A": 5.9, "mean_strain_in_plane_percent": -0.25, "strain_along_growth_axis_percent": -0.53, "mean_tensile_stress_in_plane_GPa": -0.4, "mean_bond_lengths_A": {"Hg–S": 2.592, "Hg–Te": 2.776, "Mg–S": 2.47, "Mg–Te": 2.737, "Zn–S": 2.36, "Zn–Te": 2.623}, "band_gap_eV": {"HSE06": 1.525, "HSE06 with spin–orbit coupling": 1.385}, "HSE06_valleys_above_conduction_edge_eV": {"Γ": [0.0], "L": [1.27, 1.18, 1.49, 1.29], "X": [1.69, 1.67, 1.59], "Δ": [1.79, 1.79, 1.67]}, "splitting_of_top_two_valence_bands_from_its_parents_under_this_strain_eV": 0.016, "small_cells_own_highest_level_above_the_valence_edge_eV": 0.291, "structure_before_relaxing": {"cell_A": [[8.323, 0.0, 0.0], [0.0, 11.77, 0.0], [0.0, 0.0, 8.357]], "symbols": ["Zn", "Te", "Zn", "S", "Hg", "S", "Mg", "S", "Hg", "Te", "Hg", "Te", "Hg", "Te", "Mg", "S", "Zn", "S", "Zn", "Te", "Zn", "S", "Zn", "S", "Zn", "S", "Zn", "Te", "Hg", "S", "Mg", "Te"], "positions_A": [[0.0, 0.0, 1.045], [0.0, 1.471, 3.134], [2.081, 2.942, 3.134], [2.081, 4.414, 1.045], [0.0, 0.0, 5.223], [0.0, 1.471, 7.312], [2.081, 2.942, 7.312], [2.081, 4.414, 5.223], [0.0, 5.885, 1.045], [0.0, 7.356, 3.134], [2.081, 8.828, 3.134], [2.081, 10.299, 1.045], [0.0, 5.885, 5.223], [0.0, 7.356, 7.312], [2.081, 8.828, 7.312], [2.081, 10.299, 5.223], [4.161, 0.0, 1.045], [4.161, 1.471, 3.134], [6.242, 2.942, 3.134], [6.242, 4.414, 1.045], [4.161, 0.0, 5.223], [4.161, 1.471, 7.312], [6.242, 2.942, 7.312], [6.242, 4.414, 5.223], [4.161, 5.885, 1.045], [4.161, 7.356, 3.134], [6.242, 8.828, 3.134], [6.242, 10.299, 1.045], [4.161, 5.885, 5.223], [4.161, 7.356, 7.312], [6.242, 8.828, 7.312], [6.242, 10.299, 5.223]]}, "structure_after_relaxing": {"cell_A": [[8.323, 0.0, 0.0], [0.0, 11.77, 0.0], [0.0, 0.0, 8.3]], "symbols": ["Zn", "Te", "Zn", "S", "Hg", "S", "Mg", "S", "Hg", "Te", "Hg", "Te", "Hg", "Te", "Mg", "S", "Zn", "S", "Zn", "Te", "Zn", "S", "Zn", "S", "Zn", "S", "Zn", "Te", "Hg", "S", "Mg", "Te"], "positions_A": [[-0.064, 0.278, 0.87], [0.054, 1.679, 3.065], [2.328, 3.028, 3.122], [2.354, 4.286, 1.12], [0.053, -0.049, 5.251], [-0.042, 1.654, 7.296], [2.136, 2.934, 7.315], [2.208, 4.168, 5.159], [0.171, 5.591, 1.087], [-0.106, 7.381, 3.187], [2.124, 9.026, 3.159], [2.115, 10.609, 0.904], [-0.023, 5.422, 5.178], [0.135, 7.328, 7.214], [2.379, 8.882, 7.078], [2.305, 10.494, 5.27], [4.194, 0.386, 1.059], [4.134, 1.525, 3.176], [6.043, 2.871, 3.267], [6.071, 4.265, 1.036], [4.059, 0.264, 5.211], [4.188, 1.52, 7.234], [6.192, 2.756, 7.163], [6.127, 4.106, 5.237], [4.037, 5.935, 1.066], [4.159, 7.304, 3.0], [5.99, 8.761, 3.039], [6.182, 10.464, 1.05], [4.184, 5.838, 5.12], [4.109, 7.19, 7.365], [6.061, 8.603, 7.331], [6.013, 10.282, 5.17]]}}, "superlattice_before_relaxing": {"cell_A": [[8.323, 0.0, 0.0], [0.0, 11.77, 0.0], [0.0, 0.0, 33.245]], "symbols": ["In", "P", "In", "P", "In", "P", "In", "P", "In", "P", "In", "P", "In", "P", "In", "P", "In", "P", "In", "P", "In", "P", "In", "P", "In", "P", "In", "P", "In", "P", "In", "P", "In", "P", "In", "P", "In", "P", "In", "P", "In", "P", "In", "P", "In", "P", "In", "P", "In", "P", "In", "P", "In", "P", "In", "P", "In", "P", "In", "P", "In", "P", "In", "P", "Zn", "Te", "Zn", "S", "Hg", "S", "Mg", "S", "Hg", "Te", "Hg", "Te", "Hg", "Te", "Mg", "S", "Zn", "S", "Zn", "Te", "Zn", "S", "Zn", "S", "Zn", "S", "Zn", "Te", "Hg", "S", "Mg", "Te", "Zn", "Te", "Zn", "S", "Hg", "S", "Mg", "S", "Hg", "Te", "Hg", "Te", "Hg", "Te", "Mg", "S", "Zn", "S", "Zn", "Te", "Zn", "S", "Zn", "S", "Zn", "S", "Zn", "Te", "Hg", "S", "Mg", "Te"], "positions_A": [[0.0, 0.0, 1.04], [0.0, 1.471, 3.121], [2.081, 2.942, 3.121], [2.081, 4.414, 1.04], [0.0, 0.0, 5.202], [0.0, 1.471, 7.282], [2.081, 2.942, 7.282], [2.081, 4.414, 5.202], [0.0, 0.0, 9.363], [0.0, 1.471, 11.444], [2.081, 2.942, 11.444], [2.081, 4.414, 9.363], [0.0, 0.0, 13.524], [0.0, 1.471, 15.605], [2.081, 2.942, 15.605], [2.081, 4.414, 13.524], [0.0, 5.885, 1.04], [0.0, 7.356, 3.121], [2.081, 8.828, 3.121], [2.081, 10.299, 1.04], [0.0, 5.885, 5.202], [0.0, 7.356, 7.282], [2.081, 8.828, 7.282], [2.081, 10.299, 5.202], [0.0, 5.885, 9.363], [0.0, 7.356, 11.444], [2.081, 8.828, 11.444], [2.081, 10.299, 9.363], [0.0, 5.885, 13.524], [0.0, 7.356, 15.605], [2.081, 8.828, 15.605], [2.081, 10.299, 13.524], [4.161, 0.0, 1.04], [4.161, 1.471, 3.121], [6.242, 2.942, 3.121], [6.242, 4.414, 1.04], [4.161, 0.0, 5.202], [4.161, 1.471, 7.282], [6.242, 2.942, 7.282], [6.242, 4.414, 5.202], [4.161, 0.0, 9.363], [4.161, 1.471, 11.444], [6.242, 2.942, 11.444], [6.242, 4.414, 9.363], [4.161, 0.0, 13.524], [4.161, 1.471, 15.605], [6.242, 2.942, 15.605], [6.242, 4.414, 13.524], [4.161, 5.885, 1.04], [4.161, 7.356, 3.121], [6.242, 8.828, 3.121], [6.242, 10.299, 1.04], [4.161, 5.885, 5.202], [4.161, 7.356, 7.282], [6.242, 8.828, 7.282], [6.242, 10.299, 5.202], [4.161, 5.885, 9.363], [4.161, 7.356, 11.444], [6.242, 8.828, 11.444], [6.242, 10.299, 9.363], [4.161, 5.885, 13.524], [4.161, 7.356, 15.605], [6.242, 8.828, 15.605], [6.242, 10.299, 13.524], [8.259, 0.278, 17.515], [0.054, 1.679, 19.711], [2.328, 3.028, 19.767], [2.354, 4.286, 17.766], [0.053, 11.721, 21.897], [8.281, 1.654, 23.941], [2.136, 2.934, 23.96], [2.208, 4.168, 21.805], [0.171, 5.591, 17.732], [8.217, 7.381, 19.832], [2.124, 9.026, 19.804], [2.115, 10.609, 17.549], [8.3, 5.422, 21.823], [0.135, 7.328, 23.859], [2.379, 8.882, 23.723], [2.305, 10.494, 21.915], [4.194, 0.386, 17.704], [4.134, 1.525, 19.821], [6.043, 2.871, 19.912], [6.071, 4.265, 17.681], [4.059, 0.264, 21.857], [4.188, 1.52, 23.879], [6.192, 2.756, 23.808], [6.127, 4.106, 21.882], [4.037, 5.935, 17.711], [4.159, 7.304, 19.645], [5.99, 8.761, 19.684], [6.182, 10.464, 17.695], [4.184, 5.838, 21.765], [4.109, 7.19, 24.011], [6.061, 8.603, 23.976], [6.013, 10.282, 21.815], [8.259, 0.278, 25.815], [0.054, 1.679, 28.011], [2.328, 3.028, 28.067], [2.354, 4.286, 26.066], [0.053, 11.721, 30.196], [8.281, 1.654, 32.241], [2.136, 2.934, 32.26], [2.208, 4.168, 30.105], [0.171, 5.591, 26.032], [8.217, 7.381, 28.132], [2.124, 9.026, 28.104], [2.115, 10.609, 25.849], [8.3, 5.422, 30.123], [0.135, 7.328, 32.159], [2.379, 8.882, 32.023], [2.305, 10.494, 30.215], [4.194, 0.386, 26.004], [4.134, 1.525, 28.121], [6.043, 2.871, 28.212], [6.071, 4.265, 25.981], [4.059, 0.264, 30.157], [4.188, 1.52, 32.179], [6.192, 2.756, 32.108], [6.127, 4.106, 30.182], [4.037, 5.935, 26.011], [4.159, 7.304, 27.945], [5.99, 8.761, 27.984], [6.182, 10.464, 25.995], [4.184, 5.838, 30.065], [4.109, 7.19, 32.311], [6.061, 8.603, 32.276], [6.013, 10.282, 30.115]]}, "superlattice_after_relaxing": {"cell_A": [[8.323, 0.0, 0.0], [0.0, 11.77, 0.0], [0.0, 0.0, 33.245]], "symbols": ["In", "P", "In", "P", "In", "P", "In", "P", "In", "P", "In", "P", "In", "P", "In", "P", "In", "P", "In", "P", "In", "P", "In", "P", "In", "P", "In", "P", "In", "P", "In", "P", "In", "P", "In", "P", "In", "P", "In", "P", "In", "P", "In", "P", "In", "P", "In", "P", "In", "P", "In", "P", "In", "P", "In", "P", "In", "P", "In", "P", "In", "P", "In", "P", "Zn", "Te", "Zn", "S", "Hg", "S", "Mg", "S", "Hg", "Te", "Hg", "Te", "Hg", "Te", "Mg", "S", "Zn", "S", "Zn", "Te", "Zn", "S", "Zn", "S", "Zn", "S", "Zn", "Te", "Hg", "S", "Mg", "Te", "Zn", "Te", "Zn", "S", "Hg", "S", "Mg", "S", "Hg", "Te", "Hg", "Te", "Hg", "Te", "Mg", "S", "Zn", "S", "Zn", "Te", "Zn", "S", "Zn", "S", "Zn", "S", "Zn", "Te", "Hg", "S", "Mg", "Te"], "positions_A": [[-0.002, 0.012, 1.063], [0.003, 1.508, 3.12], [2.091, 2.967, 3.106], [2.092, 4.307, 0.959], [0.005, 0.016, 5.183], [0.004, 1.499, 7.26], [2.088, 2.97, 7.263], [2.084, 4.448, 5.188], [0.002, 0.031, 9.343], [-0.003, 1.485, 11.438], [2.085, 2.947, 11.451], [2.087, 4.423, 9.367], [0.007, 0.04, 13.546], [0.013, 1.505, 15.631], [2.117, 2.944, 15.62], [2.08, 4.424, 13.543], [0.014, 5.712, 1.207], [-0.002, 7.38, 3.124], [2.08, 8.872, 3.027], [2.093, 10.355, 0.955], [0.007, 5.926, 5.207], [0.007, 7.388, 7.277], [2.089, 8.854, 7.237], [2.082, 10.305, 5.15], [0.005, 5.893, 9.327], [0.003, 7.391, 11.377], [2.091, 8.853, 11.367], [2.088, 10.337, 9.309], [0.008, 5.897, 13.425], [0.016, 7.405, 15.449], [2.131, 8.785, 15.412], [2.091, 10.344, 13.434], [4.167, 0.02, 1.071], [4.169, 1.509, 3.125], [6.242, 2.971, 3.079], [6.223, 4.318, 0.919], [4.162, 0.004, 5.183], [4.164, 1.492, 7.261], [6.241, 2.968, 7.229], [6.246, 4.454, 5.159], [4.166, 0.039, 9.357], [4.169, 1.486, 11.461], [6.242, 2.961, 11.399], [6.243, 4.43, 9.322], [4.163, 0.036, 13.572], [4.168, 1.467, 15.691], [6.23, 2.898, 15.477], [6.242, 4.446, 13.472], [4.139, 5.768, 1.093], [4.166, 7.386, 3.064], [6.246, 8.879, 3.088], [6.235, 10.343, 1.014], [4.162, 5.924, 5.169], [4.163, 7.374, 7.27], [6.241, 8.846, 7.272], [6.247, 10.311, 5.197], [4.163, 5.903, 9.358], [4.165, 7.374, 11.45], [6.239, 8.861, 11.411], [6.241, 10.333, 9.342], [4.153, 5.898, 13.543], [4.127, 7.267, 15.697], [6.18, 8.744, 15.485], [6.24, 10.326, 13.502], [8.288, 0.187, 17.537], [0.041, 1.63, 19.713], [2.284, 3.024, 19.754], [2.264, 4.376, 17.789], [0.048, 11.717, 21.934], [8.284, 1.631, 23.98], [2.134, 2.893, 23.967], [2.2, 4.121, 21.819], [0.175, 5.902, 17.377], [8.231, 7.307, 19.792], [2.124, 8.934, 19.952], [2.122, 10.496, 17.659], [8.303, 5.394, 21.805], [0.12, 7.311, 23.839], [2.371, 8.853, 23.761], [2.302, 10.488, 21.977], [4.196, 0.344, 17.749], [4.112, 1.512, 19.842], [6.042, 2.843, 19.955], [6.121, 4.411, 17.839], [4.062, 0.253, 21.886], [4.19, 1.497, 23.91], [6.196, 2.741, 23.863], [6.134, 4.065, 21.929], [4.021, 5.999, 17.684], [4.155, 7.258, 19.72], [6.002, 8.671, 19.766], [6.196, 10.383, 17.77], [4.184, 5.781, 21.817], [4.109, 7.179, 24.027], [6.057, 8.592, 24.007], [6.016, 10.268, 21.837], [8.278, 0.242, 25.84], [0.049, 1.662, 28.023], [2.315, 3.023, 28.029], [2.342, 4.282, 26.038], [0.043, 11.699, 30.198], [8.251, 1.578, 32.28], [2.092, 2.832, 32.147], [2.211, 4.16, 30.063], [0.165, 5.609, 26.04], [8.228, 7.356, 28.179], [2.125, 9.015, 28.189], [2.12, 10.561, 25.9], [8.295, 5.394, 30.176], [0.08, 7.343, 32.197], [2.337, 8.934, 32.163], [2.306, 10.489, 30.289], [4.195, 0.345, 26.015], [4.127, 1.518, 28.112], [6.042, 2.859, 28.254], [6.072, 4.261, 26.022], [4.071, 0.254, 30.136], [4.21, 1.503, 32.159], [6.209, 2.869, 32.292], [6.125, 4.075, 30.237], [4.034, 5.924, 26.018], [4.16, 7.296, 27.946], [6.0, 8.737, 28.02], [6.194, 10.435, 26.024], [4.208, 5.824, 30.048], [4.134, 7.264, 32.229], [6.058, 8.723, 32.388], [6.01, 10.27, 30.135]]}, "run_times": ["r²SCAN+rVV10 relaxation of a strained layer in VASP, 2 runs (4 to 32 atoms): 53 to 4,411 s each on 16 vCPUs (AMD EPYC, Intel Xeon).", "r²SCAN and HSE06 levels of a strained layer in VASP, 2 runs (4 to 32 atoms): 90 to 2,589 s each on 16 vCPUs (AMD EPYC, Intel Xeon).", "r²SCAN levels of a strained layer, without and with spin–orbit coupling, in VASP, 2 runs (4 to 32 atoms): 52 to 925 s each on 16 vCPUs (AMD EPYC, Intel Xeon).", "r²SCAN relaxation of the superlattice in VASP (128 atoms): 4,719 s on 60 vCPUs (AMD EPYC)."]}